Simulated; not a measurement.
{"formula": "SbS", "space_group": "P-3m1", "property": "phonon spectrum", "method": {"name": "harmonic phonons by finite displacements in r²SCAN+rVV10", "program": "Our DFT code for the forces and phonopy 4.13 for the interpolation, with our own scripts for the force constants and sums", "known_error": "In our tests of r²SCAN, 11 of 136 crystals with a measured structure had an imaginary mode, and in 7 crystals whose lowest mode was at 20i to 73i cm⁻¹, VASP's lay within 9 cm⁻¹ of it."}, "notes": ["The force constants are from frozen waves at 4 distinct wavevectors, on a superlattice that is at least 7 Å across.", "The electrons are smeared by 0.15 eV, which weakens any anomaly that comes from the Fermi surface.", "The zone's boundary is listed only where a wave doubles the cell.", "In a metal an imaginary mode can depend on the functional: in our test on a compound without moments, one of about 70i cm⁻¹ in r²SCAN was a real 75 in PBEsol.", "The k-points can move a metal's low modes far: in our tests a denser mesh raised one by half in one metal, and made a large imaginary one real in another.", "The dispersion's lines are in the reciprocal axes of the conventional cell, and run from Γ up to the wave that doubles the primitive cell. A point with * is interpolated, which is least sure for the lowest branches, and can make a real mode imaginary. On a superlattice under 10 Å across, a low mode with * can be off by half or more, as one was in our test of HfVGe.", "A negative frequency is an imaginary one.", "The values leave out spin–orbit coupling."], "caution": "Some of these results are doubtful; see the notes after them.", "values": {"has_imaginary_modes": true, "most_imaginary_frequency_cm-1": -75, "most_imaginary_at": "M", "highest_frequency_cm-1": 277, "optical_frequencies_at_gamma_cm-1": [15, 15, 21, 21, 29, 30, 49, 49, 49, 49, 73, 73, 90, 90, 96, 100, 158, 158, 184, 184, 189, 189, 195, 216, 216, 217, 217, 237, 248, 251, 263, 274, 277], "frequencies_at_zone_boundary_cm-1": {"M": [-75, -72, -40, -7, 47, 51, 65, 66, 68, 69, 70, 77, 77, 89, 96, 128, 129, 135, 136, 144, 152, 166, 173, 174, 177, 178, 183, 190, 207, 209, 216, 219, 238, 238, 241, 247], "L": [-75, -72, -37, -17, 47, 51, 65, 66, 68, 69, 70, 76, 77, 89, 96, 128, 129, 135, 136, 144, 152, 166, 174, 174, 176, 179, 183, 190, 207, 209, 216, 219, 238, 238, 241, 247], "A": [11, 11, 12, 12, 14, 18, 21, 21, 35, 49, 49, 49, 49, 73, 73, 90, 90, 95, 100, 158, 158, 184, 184, 189, 189, 192, 216, 216, 217, 217, 244, 248, 254, 260, 275, 277]}, "dispersion_cm-1": {"(ζ, 0, 0)": {"ζ = 0": [0, 0, 0, 15, 15, 21, 21, 29, 30, 49, 49, 49, 49, 73, 73, 90, 90, 96, 100, 158, 158, 184, 184, 189, 189, 195, 216, 216, 217, 217, 237, 248, 251, 263, 274, 277], "ζ = 1/4*": [13, 19, 26, 36, 46, 47, 51, 51, 57, 59, 65, 87, 89, 117, 117, 138, 146, 158, 159, 160, 162, 164, 165, 170, 172, 182, 184, 189, 194, 197, 210, 216, 238, 245, 249, 254], "ζ = 1/2": [-75, -72, -40, -7, 47, 51, 65, 66, 68, 69, 70, 77, 77, 89, 96, 128, 129, 135, 136, 144, 152, 166, 173, 174, 177, 178, 183, 190, 207, 209, 216, 219, 238, 238, 241, 247]}, "(ζ, ζ, 0)": {"ζ = 0": [0, 0, 0, 15, 15, 21, 21, 29, 30, 49, 49, 49, 49, 73, 73, 90, 90, 96, 100, 158, 158, 184, 184, 189, 189, 195, 216, 216, 217, 217, 237, 248, 251, 263, 274, 277], "ζ = 1/3*": [48, 48, 52, 52, 52, 53, 79, 85, 85, 90, 91, 107, 107, 121, 121, 149, 150, 150, 155, 155, 161, 173, 175, 176, 176, 178, 178, 179, 179, 181, 181, 181, 210, 210, 223, 223], "ζ = 1/2": [-75, -72, -40, -7, 47, 51, 65, 66, 68, 69, 70, 77, 77, 89, 96, 128, 129, 135, 136, 144, 152, 166, 173, 174, 177, 178, 183, 190, 207, 209, 216, 219, 238, 238, 241, 247]}, "(0, 0, ζ)": {"ζ = 0": [0, 0, 0, 15, 15, 21, 21, 29, 30, 49, 49, 49, 49, 73, 73, 90, 90, 96, 100, 158, 158, 184, 184, 189, 189, 195, 216, 216, 217, 217, 237, 248, 251, 263, 274, 277], "ζ = 1/4*": [7, 7, 8, 14, 14, 21, 21, 23, 34, 49, 49, 49, 49, 73, 73, 90, 90, 96, 100, 158, 158, 184, 184, 189, 189, 193, 216, 216, 217, 217, 240, 248, 252, 262, 275, 277], "ζ = 1/2": [11, 11, 12, 12, 14, 18, 21, 21, 35, 49, 49, 49, 49, 73, 73, 90, 90, 95, 100, 158, 158, 184, 184, 189, 189, 192, 216, 216, 217, 217, 244, 248, 254, 260, 275, 277]}}, "density_of_states": {"bin_width_cm-1": 20, "percent_of_modes": [2, 5, 11, 10, 6, 3, 9, 8, 14, 12, 6, 7, 4, 1], "percent_imaginary": 2.7}, "mean_frequency_cm-1": null, "zero_point_energy_meV_per_atom": null, "vibrational_entropy_J_per_K_mol_atoms": null, "isochoric_heat_capacity_J_per_K_mol_atoms": null}, "structure": {"cell": {"a": 3.955, "c": 22.839}, "sites": [["Sb", "2c", 0, 0, 0.1216], ["Sb", "2d", "1/3", "2/3", 0.2769], ["Sb", "2d", "1/3", "2/3", 0.5365], ["S", "2c", 0, 0, 0.3389], ["S", "2d", "1/3", "2/3", 0.0609], ["S", "2d", "1/3", "2/3", 0.8001]], "relaxed_in": "r²SCAN+rVV10", "starting_structure": "a calculated one from the Alexandria database"}, "ground_state": {"method": "r²SCAN+rVV10", "program": "our DFT code", "energy_above_hull_meV_per_atom": 79, "magnetic_order": "none"}, "notes_on_the_results": {"notes": ["The imaginary modes weren't calculated again with more k-points, although too few can make one where the bands are steep.", "There are imaginary modes at 2 of the 4 wavevectors that were calculated. The lowest calculated mode is 75i cm⁻¹ at M. It has 51% of its kinetic energy on S and 49% on Sb. S moves furthest. So the crystal, as calculated, would distort at 0 K, unless zero-point motion prevents it. Heat can make such a structure stable, which harmonic phonons can't show.", "The sums over the modes don't count as values, since they need every mode to be real. With every imaginary mode, which is 2.7% of all, taken as a real one of the same size, the sums over the zone give a mean frequency of 134 cm⁻¹, a zero-point energy of 24.9 meV per atom, and at 298 K an entropy of 41.2 and a heat capacity of 23.9 J/(K·mol of atoms).", "It's calculated as a metal, without LO–TO splitting, so if the real crystal has a gap, the top of each band of modes may be too low.", "The remaining notes are on the crystal's structure and ground state.", "Another structure of this formula, one built by analogy with a form of AsS, in space group C2/c, made of separate Sb₄S₄ molecules, lies 52 meV per atom below the crystal.", "The ground state's bands, in r²SCAN+rVV10, touch or overlap only slightly, and that functional can close a real gap."]}, "run_times": {"this_property": ["Our DFT code, r²SCAN+rVV10 single point, 43 runs: from 9 s (12 atoms, 288 k-points) to 94 s (24 atoms, 144 k-points) on 16 vCPUs (AMD EPYC), summing to 39 min.", "phonopy, phonon spectrum and thermal properties from given force constants (12 atoms): 2 s on 4 vCPUs (Intel Xeon).", "phonopy, phonon density of states from given force constants (12 atoms): 1 s on 4 vCPUs (Intel Xeon).", "phonopy, phonon dispersion from given force constants (12 atoms): 1 s on 4 vCPUs (Intel Xeon).", "Together these used 10 vCPU-hours."]}}